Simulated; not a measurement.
{"formula": "C23H16", "space_group": "P-1", "property": "Bader charges", "method": {"name": "r²SCAN+rVV10, with Bader's analysis of the density", "program": "our DFT code", "known_error": "In our tests on over 100 crystals, our DFT code's and VASP's mean charges of an element differed by 0.01 e in the median, and by about 0.3 e at most, in perchlorates, where our DFT code's match a calculation with all the electrons."}, "notes": ["Sites are numbered by element in the order of the structure's list, and are given only where an element's atoms differ by 0.05 e or more.", "A Bader charge is not an oxidation state: in a salt it's usually smaller, and in an alloy it also counts how the atoms share the space.", "Our own script averages the atoms' charges, and gives any maximum of the density on a bond between two like atoms of a non-metal or metalloid to those atoms.", "The remaining notes are on the crystal's structure and ground state.", "In a crystal of molecules, the gap in r²SCAN+rVV10 was typically 35 to 45% narrower than by G₀W₀ in our tests."], "structure": {"cell": {"a": 8.411, "b": 9.657, "c": 10.088, "alpha": 107.88, "beta": 100.22, "gamma": 105.09}, "sites": [["C", "2i", 0.023, 0.265, 0.4009], ["C", "2i", 0.07, 0.28, 0.2797], ["C", "2i", 0.1084, 0.3794, 0.5372], ["C", "2i", 0.1178, 0.9006, 0.2509], ["C", "2i", 0.1358, 0.7664, 0.1639], ["C", "2i", 0.2032, 0.4093, 0.2917], ["C", "2i", 0.2021, 0.9648, 0.3985], ["C", "2i", 0.2349, 0.6916, 0.222], ["C", "2i", 0.2394, 0.5094, 0.5505], ["C", "2i", 0.2495, 0.4218, 0.1601], ["C", "2i", 0.2549, 0.5518, 0.1249], ["C", "2i", 0.2784, 0.2938, 0.0619], ["C", "2i", 0.2787, 0.551, 0.9889], ["C", "2i", 0.2897, 0.1639, 0.0956], ["C", "2i", 0.2872, 0.526, 0.4293], ["C", "2i", 0.3015, 0.4281, 0.8928], ["C", "2i", 0.303, 0.2971, 0.9264], ["C", "2i", 0.3011, 0.8919, 0.4575], ["C", "2i", 0.3174, 0.043, -0.0006], ["C", "2i", 0.318, 0.7557, 0.3719], ["C", "2i", 0.3321, 0.1714, 0.8297], ["C", "2i", 0.3381, 0.0459, 0.8647], ["C", "2i", 0.4161, 0.6726, 0.4394], ["H", "2i", 0.0015, 0.191, 0.1734], ["H", "2i", 0.0367, 0.954, 0.2038], ["H", "2i", 0.0807, 0.8357, 0.6109], ["H", "2i", 0.0675, 0.7153, 0.0493], ["H", "2i", 0.0693, 0.3684, 0.6314], ["H", "2i", 0.1895, 0.0705, 0.4668], ["H", "2i", 0.2776, 0.1601, 0.1995], ["H", "2i", 0.2844, 0.6533, 0.9638], ["H", "2i", 0.3045, 0.6014, 0.6561], ["H", "2i", 0.3249, 0.4317, 0.7916], ["H", "2i", 0.3258, 0.9457, 0.0288], ["H", "2i", 0.3514, 0.1774, 0.7278], ["H", "2i", 0.3613, 0.9498, 0.791], ["H", "2i", 0.369, 0.9418, 0.5721], ["H", "2i", 0.4867, 0.7449, 0.5523], ["H", "2i", 0.5092, 0.645, 0.3814]], "relaxed_in": "r²SCAN+rVV10", "starting_structure": "a measured one from the Crystallography Open Database"}, "values": {"mean_charges_e": {"C": -0.03, "H": 0.04}, "charges_of_unlike_sites_e": {"C1": -0.04, "C2": -0.05, "C3": -0.04, "C4": -0.04, "C5": -0.05, "C6": -0.02, "C7": -0.05, "C8": -0.02, "C9": -0.04, "C10": -0.02, "C11": -0.02, "C12": -0.02, "C13": -0.03, "C14": -0.05, "C15": -0.02, "C16": -0.02, "C17": 0.0, "C18": -0.04, "C19": -0.05, "C20": -0.03, "C21": -0.04, "C22": -0.05, "C23": 0.03}, "mean_basin_volumes_Å3": {"C": 10.7, "H": 6.9}}, "ground_state": {"method": "r²SCAN+rVV10", "program": "our DFT code", "energy_above_hull_meV_per_atom": 149, "magnetic_order": "none"}, "notes_on_the_results": {"notes": ["The remaining notes are on the crystal's structure and ground state.", "Its volume ends 6% smaller than in the measured structure from which it began. The calculation leaves out thermal and zero-point expansion."]}, "run_times": {"this_property": ["Our DFT code, r²SCAN+rVV10 single point with Bader charges (78 atoms, 64 k-points): 63 s on 16 vCPUs (Intel Xeon)."]}}